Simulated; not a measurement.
{"formula": "K2ZnSiTe4", "space_group": "I-42m", "property": "band gap", "method": {"name": "HSE06, without phonons or spin–orbit coupling, but for the values that name the coupling", "program": "dft", "known_error": "In our tests on 150 semiconductors to which it gave 1 to 4 eV, HSE06 missed the measured gap by 0.3 eV on average, and was up to about 1 eV too narrow in ionic ones."}, "notes": ["HSE06's band edges were sought on its k-mesh, at points where the ground state's bands lie at or near their edges, and where its own levels pointed to a narrower gap. So a place that symmetry doesn't fix is usually taken from those bands, and is only rough.", "The change that spin–orbit coupling makes to the gap is from HSE06 made self-consistent with it.", "In our tests on 16 gaps under 4 eV, HSE06 with the coupling was 0.2 eV narrower than measured on average, and it can be 1 eV narrower in an ionic crystal.", "Coordinates of k are in the reciprocal axes of the conventional cell."], "values": {"band_gap_eV": 1.6, "gap_type": "indirect", "valence_top_at": "near k = (0.25, 0.25, 0)", "conduction_bottom_at": "zone-boundary point k = (1, 0, 0)", "least_direct_gap_eV": 1.77, "least_direct_gap_at": "zone-boundary point k = (1, 0, 0)", "band_gap_with_spin_orbit_eV": 1.43, "least_direct_gap_with_spin_orbit_eV": 1.75}, "structure": {"cell": {"a": 8.49, "c": 6.897}, "sites": [["K", "4c", 0, 0.5, 0], ["Zn", "2a", 0, 0, 0], ["Si", "2b", 0, 0, 0.5], ["Te", "8i", 0.1634, 0.1634, 0.2659]], "relaxed_in": "r²SCAN+rVV10", "starting_structure": "a calculated one, made by putting other elements into a structure from the Materials Project or the Crystallography Open Database and relaxing it with the learned potential PET-OMat"}, "ground_state": {"method": "r²SCAN+rVV10", "program": "dft", "energy_above_hull_meV_per_atom": 0, "band_gap_eV": 1.18, "band_gap_with_spin_orbit_eV": 1.03, "magnetic_order": "none"}, "run_times": {"this_property": ["HSE06 single point (8 atoms, 4×4×4 k-mesh): 12 s on 16 vCPUs (AMD EPYC).", "HSE06 single point with band energies, 2 runs (8 atoms): 12 s (4×4×4 k-mesh, bands at 1 k-point) and 13 s (3×3×3 k-mesh, bands at 2 k-points) on 16 vCPUs (AMD EPYC).", "HSE06+SOC single point with band energies (8 atoms, 3×3×3 k-mesh, bands at 2 k-points): 52 s on 16 vCPUs (AMD EPYC).", "Together these used 24 vCPU-minutes."]}}